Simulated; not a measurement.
{"formula": "Ba3InP", "space_group": "C2/m", "property": "Bader charges", "method": {"name": "r²SCAN+rVV10, with Bader's analysis of the density", "program": "our DFT code", "known_error": "In our tests on over 100 crystals, our DFT code's and VASP's mean charges of an element differed by 0.01 e in the median, and by about 0.3 e at most, in perchlorates, where our DFT code's match a calculation with all the electrons."}, "notes": ["Sites are numbered by element in the order of the structure's list, and are given only where an element's atoms differ by 0.05 e or more.", "A Bader charge is not an oxidation state: in a salt it's usually smaller, and in an alloy it also counts how the atoms share the space.", "Our own script averages the atoms' charges, and gives any maximum of the density on a bond between two like atoms of a non-metal or metalloid to those atoms.", "Electrons between the atoms, as in an electride, count as an atom's unless the density has a maximum there."], "caution": "The crystal's structure or ground state is in some doubt; see the notes after the results.", "values": {"mean_charges_e": {"Ba": 1.15, "In": -1.57, "P": -1.88}, "charges_of_unlike_sites_e": {"Ba1": 1.14, "Ba2": 1.1, "Ba3": 1.22}, "mean_basin_volumes_Å3": {"Ba": 34.7, "In": 60.1, "P": 42.2}}, "structure": {"cell": {"a": 14.352, "b": 6.311, "c": 9.628, "beta": 108.86}, "sites": [["Ba", "4i", 0.0853, 0, 0.2344], ["Ba", "4i", 0.1881, 0, 0.6555], ["Ba", "4i", 0.3679, 0, 0.1104], ["In", "4i", 0.4085, 0, 0.534], ["P", "4i", 0.1388, 0, 0.9512]], "relaxed_in": "r²SCAN+rVV10", "starting_structure": "a calculated one from the Alexandria database"}, "ground_state": {"method": "r²SCAN+rVV10", "program": "our DFT code", "energy_above_hull_meV_per_atom": 65, "magnetic_order": "ferromagnetic", "kind_of_order_is_decided_in_this_method": false}, "notes_on_the_results": {"notes": ["The remaining notes are on the crystal's structure and ground state.", "The magnetic order is undecided, since no order with opposed spins was tried. DFT often gives a metal weak moments that the real one lacks, so this one's may not be real."]}, "run_times": {"this_property": ["Our DFT code, r²SCAN+rVV10 single point with Bader charges (10 atoms, 240 k-points, spin-polarised): 81 s on 16 vCPUs (AMD EPYC)."]}}